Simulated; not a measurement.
{"formula": "Pr9Ga4", "space_group": "I4/m", "property": "surface energy and work function", "of": {"face": "(1 1 0)", "terminations": ["Pr, with Pr at 0.65 Å and Ga at 1.67 Å beneath it as cut", "Ga, with Pr at 0.39 Å and Pr at 0.58 Å beneath it as cut"]}, "method": {"name": "r²SCAN on a slab", "program": "our DFT code", "known_error": "In our r²SCAN tests, work functions were 0.2 eV too low on average and up to 0.7 (37 faces of 16 crystals), and five elements' mean surface energies within 21% of measurement; compounds' are untested."}, "notes": ["The surface stress is rough: in our test on one face of a metal, it went from 0.8 to 1.9 N/m with the mesh and the thickness.", "The cut breaks 17.7 Pr–Pr (3.46 to 3.90 Å) and 13.3 Pr–Ga (3.04 to 3.55 Å) bonds per nm², for the two new faces together.", "The slab's two sides differ, so its energy and stress are their means, and any pair of numbers is in the order of the terminations.", "The slab is bare and stoichiometric. A learned potential (PET-OMat) chose its cut and starting positions, from which r²SCAN relaxed it, with its middle held. A reconstruction may have been missed, and no other thickness was tried.", "The remaining notes are on the crystal's structure and ground state.", "Pr is calculated as trivalent, with its 4f electrons held in the core, so their moment and levels are left out. Its PAW file is pslibrary's, regenerated with an added f projector that was set by agreement with VASP."], "values": {"mean_surface_energy_J_per_m2": 1.02, "work_function_eV": [2.53, 3.0], "mean_tensile_surface_stress_averaged_over_directions_N_per_m": 1.1, "outer_atoms_move_out_from_slab_middle_A": [{"Pr": -0.15}, {"Ga": -0.34}]}, "structure": {"cell": {"a": 12.21, "c": 5.225}, "sites": [["Pr", "2a", 0, 0, 0], ["Pr", "8h", 0.0928, 0.3698, 0], ["Pr", "8h", 0.3149, 0.6141, 0], ["Ga", "8h", 0.1137, 0.7695, 0]], "relaxed_in": "r²SCAN", "starting_structure": "a calculated one from the Materials Project", "slab": {"atoms": 26, "thickness_A": 17.3, "surface_cell": {"a": 5.22, "b": 9.02, "gamma": 73.2}}}, "ground_state": {"method": "r²SCAN", "program": "our DFT code", "energy_above_hull_meV_per_atom": 4, "magnetic_order_without_4f_moments": "none"}, "notes_on_the_results": {"notes": ["Another cut of this face gives 1.01 J/m², as the mean of its two sides.", "Another cut of this face gives 1.03 J/m²."]}, "run_times": {"this_property": ["The learned potential PET-OMat, first guess at the structure, which DFT may not use (13 atoms): 9 s on 4 vCPUs (AMD EPYC).", "The learned potential PET-OMat, screening and relaxations of candidate slabs, 3 runs (at most 112 atoms): from 50 s (1 face) to 4.7 min (13 faces) on 16 vCPUs, summing to 6.3 min.", "Our DFT code, r²SCAN relaxation in a fixed cell, 6 runs (cell with vacuum): from 56 s (26 atoms, 28 k-points, 6 steps) to 5.2 min (52 atoms, 16 k-points, 8 steps) on 16 vCPUs, summing to 12 min.", "Our DFT code, r²SCAN single point, 11 runs: from 23 s (13 atoms, 625 k-points) to 3.5 min (52 atoms, 36 k-points, cell with vacuum) on 16 vCPUs, summing to 14 min.", "Together these used 8.6 vCPU-hours.", "These runs were for 6 cuts of its faces together."]}}